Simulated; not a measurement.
{"material": "amorphous Si₅₅B₄₅ oxynitride with 37% N", "nominal_atomic_percent": {"B": 18.02, "N": 22.19, "O": 37.78, "Si": 22.02}, "how_its_cells_were_made": "The learned potential PET-MAD-S 1.6 cooled 6 melts of about 100 atoms (starting temperature 4000 to 4400 K) at 110 to 120 K/ps, with its pressure corrected to DFT's, to 45% of their starting temperature, and then to 300 K in a few ps. VASP, in r²SCAN+rVV10 without spin, then relaxed each glass's atoms and volume at 0 K. Springs kept the hot anions from pairing. So fast a quench leaves more disorder than a real glass has, and the composition may really crystallise or unmix.", "cell": "Number 2 of 6. One cell's values scatter about the glass's.", "atoms_in_the_cell": {"B": 18, "N": 22, "O": 38, "Si": 22}, "structure": {"method": "A learned potential's quench, last relaxed in r²SCAN+rVV10 by our DFT code.", "cubic_cell_side_angstrom": 10.589, "positions_angstrom": {"B": [[6.92, 9.76, 6.26], [1.27, 2.06, 0.62], [4.36, 5.95, 6.28], [4.55, 1.25, 10.05], [0.43, 8.97, 5.02], [7.48, 4.94, 0.51], [4.21, 10.51, 3.07], [2.02, 7.49, 6.23], [5.07, 3.92, 5.32], [10.21, 0.07, 6.6], [9.53, 8.13, 2.97], [5.48, 1.84, 1.81], [2.81, 6.43, 2.04], [8.18, 3.59, 9.05], [3.85, 1.84, 5.52], [9.49, 1.18, 0.92], [3.18, 7.37, 10.58], [8.87, 9.85, 4.75]], "N": [[5.18, 2.51, 5.46], [1.07, 7.68, 5.2], [4.11, 5.95, 2.37], [0.77, 9.97, 6.05], [4.6, 7.13, 10.53], [4.42, 1.28, 2.51], [4.54, 2.35, 9.13], [9.93, 9.1, 4.04], [5.62, 8.91, 5.97], [9.92, 6.68, 3.14], [2.79, 2.53, 4.52], [4.5, 4.22, 0.16], [1.46, 2.01, 2.1], [0.05, 1.56, 0.08], [9.22, 1.9, 2.13], [8.72, 0.27, 0.08], [7.54, 9.47, 4.81], [10.55, 2.87, 4.52], [4.72, 9.06, 8.67], [3.49, 0.7, 6.16], [7.23, 3.84, 10.15], [8.41, 4.11, 3.47]], "O": [[8.74, 5.24, 0.92], [6.8, 7.29, 8.87], [6.43, 2.78, 2.08], [4.04, 6.54, 5.06], [7.33, 1.53, 4.03], [4.64, 6.73, 7.34], [8.95, 8.44, 9.67], [7.72, 9.29, 7.41], [2.46, 6.42, 0.69], [0.12, 4.27, 2.18], [1.58, 3.69, 6.64], [8.79, 2.41, 8.84], [0.2, 5.23, 8.25], [9.04, 7.04, 7.43], [2.71, 4.64, 8.78], [6.66, 8.99, 0.24], [4.48, 4.6, 6.37], [8.29, 4.65, 8.23], [2.86, 10.49, 3.4], [6.49, 5.64, 1.13], [10.15, 0.45, 7.95], [5.58, 4.64, 4.26], [2.2, 2.62, 10.41], [6.16, 7.23, 3.72], [1.45, 5.07, 4.46], [6.66, 0.57, 6.5], [5.64, 1.58, 0.38], [3.76, 0.23, 10.38], [8.85, 8.6, 1.83], [1.97, 7.03, 2.88], [7.92, 2.97, 5.94], [5.14, 9.56, 3.27], [2.93, 8.56, 6.59], [2.22, 10.32, 8.3], [9.54, 4.99, 5.91], [9.2, 0.22, 5.72], [2.53, 8.47, 10.12], [2.13, 6.35, 6.94]], "Si": [[4.89, 5.72, 0.87], [1.49, 3.52, 5.03], [3.33, 3.5, 9.71], [8.31, 9.21, 0.38], [5.0, 6.1, 3.81], [5.74, 8.14, 9.76], [1.65, 4.96, 7.63], [2.34, 10.27, 6.66], [0.04, 2.73, 2.78], [9.08, 3.69, 5.04], [0.89, 6.5, 3.96], [6.1, 8.75, 4.35], [9.61, 1.08, 9.33], [3.27, 9.68, 9.32], [2.78, 1.57, 3.11], [9.41, 5.48, 7.44], [5.7, 3.17, 10.17], [9.38, 5.19, 2.42], [8.14, 8.05, 8.3], [4.6, 8.35, 7.11], [7.82, 2.56, 2.91], [6.75, 1.83, 5.55]]}}, "density": {"method": "The volume that VASP's r²SCAN+rVV10 gave after the learned potential's quench.", "known_error": "It was 4% from the measured density (root mean square) in 45 oxide glasses and dense films.", "g_per_cm3": 2.42}, "thermal_conductivity": {"method": "Calculated by the harmonic theory of Allen and Feldman, in r²SCAN+rVV10 without spin, by our plane-wave PAW DFT code. That relaxed the cell's atoms again at its volume, to 0.003 eV/Å, and found its force constants by perturbation theory, at 500 eV and Γ. They were interpolated to 4×4×4 wavevectors, with the long-ranged forces of the Born charges. A mode's diffusivity sums its couplings to the others by the heat flux, and we gave that sum's delta function a Gaussian's standard deviation of 2 meV, which is four spacings of the lower half of the modes. The modes have Bose–Einstein statistics, and the structure is frozen at every temperature. Anharmonicity, the long free paths of sound waves, any electrons' heat and a film's interfaces are left out.", "known_error": "It usually reads low, and it failed its check on films. For about 55 bulk oxide glasses at room temperature, it gave a median 0.8 of the measured value, and 0.65 to 1.1 for eight in ten. About a quarter of those were measured as diffusivities, which we multiplied by our own heat capacities. For 19 oxide and nitride films the median was 0.8 too, but that range was 0.5 to 1.6, and it predicted the changes between one laboratory's films no better than assuming none. In–Zn and In–Ga–Zn oxides read 0.45 to 0.75, and no oxide of Hf or Zr could be checked. Other temperatures are nearly unchecked, and the cold values can be much lower still, as Si₃N₄'s was at 100 K.", "at_300_k_w_per_m_k": 0.966, "along_x_y_and_z_at_300_k_w_per_m_k": [1.01, 0.985, 0.902], "by_temperature_w_per_m_k": {"100 K": 0.404, "150 K": 0.607, "200 K": 0.759, "250 K": 0.876, "300 K": 0.966, "400 K": 1.1, "500 K": 1.18, "600 K": 1.24}}, "dielectric_response": {"method": "Perturbation theory in r²SCAN+rVV10 by our DFT code, on a shifted 2×2×2 mesh, with the ions' part from the harmonic modes at Γ. One soft mode can dominate that part in a cell.", "known_error": "These weren't themselves checked against measurements. In 356 oxide cells both constants were a median 2% above those of a method in VASP, whose static constant erred by about 25% against measured oxides. That one was 1.6 to 1.8 times too high for five of nine films with much La or Zr, and only 0.4 to 0.6 of the four highest measured constants, those of Nb₂O₅, SrTa₂O₆, LaLuO₃ and a bismuth borate.", "electronic_dielectric_constant": 2.78, "static_dielectric_constant": 4.94, "mean_born_charges_e": {"B": 2.19, "N": -2.03, "O": -1.74, "Si": 3.24}}, "run_times": ["r²SCAN+rVV10 relaxation, perturbation theory with a field and Allen–Feldman sums in our DFT code (100 atoms): 364 s on 16 vCPUs (AMD EPYC)."]}